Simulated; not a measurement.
{"formula": "Zr2CoPd", "space_group": "C2/m", "property": "Bader charges", "method": {"name": "r²SCAN, with Bader's analysis of the density", "program": "our DFT code", "known_error": "In our tests on over 100 crystals, our DFT code's and VASP's mean charges of an element differed by 0.01 e in the median, and by about 0.3 e at most, in perchlorates, where our DFT code's match a calculation with all the electrons."}, "notes": ["A Bader charge is not an oxidation state: in a salt it's usually smaller, and in an alloy it also counts how the atoms share the space.", "Our own script averages the atoms' charges, and gives any maximum of the density on a bond between two like atoms of a non-metal or metalloid to those atoms.", "Electrons between the atoms, as in an electride, count as an atom's unless the density has a maximum there.", "The remaining notes are on the crystal's structure and ground state.", "r²SCAN puts the magnetic metals Cr, Fe and Co too low in energy beside many of their compounds, so one that has been made can seem unstable, most of all where that element is among its competing phases.", "r²SCAN can give a metal moments that are too large, or that the real one lacks, and can choose the wrong order."], "structure": {"cell": {"a": 13.149, "b": 3.216, "c": 8.653, "beta": 129.73}, "sites": [["Zr", "4i", 0.1337, 0, 0.2418], ["Zr", "4i", 0.1466, 0, 0.787], ["Co", "4i", 0.4122, 0, 0.0361], ["Pd", "4i", 0.4105, 0, 0.5395]], "relaxed_in": "r²SCAN", "starting_structure": "a guess, made by putting other elements into another crystal's structure, and relaxing or resizing it with learned potentials"}, "values": {"mean_charges_e": {"Zr": 1.46, "Co": -1.51, "Pd": -1.42}, "mean_basin_volumes_Å3": {"Zr": 14.6, "Co": 18.5, "Pd": 22.7}}, "ground_state": {"method": "r²SCAN", "program": "our DFT code", "energy_above_hull_meV_per_atom": 4, "magnetic_order": "antiferromagnetic"}, "run_times": {"this_property": ["Our DFT code, r²SCAN single point with Bader charges, 2 runs (8 atoms, 648 k-points, spin-polarised): 2.3 to 2.5 min each on 16 vCPUs (AMD EPYC)."]}}